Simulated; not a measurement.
{"formula": "C14H15BrO4S", "space_group": "P-1", "property": "effective masses", "method": {"name": "r²SCAN+rVV10 without spin–orbit coupling or phonons, as the bare bands' conductivity masses, averaged over each edge's carriers at 300 K", "program": "The DFT code and BoltzTraP2 26.3.1"}, "notes": ["A carrier's mass is the harmonic mean over directions.", "The distance to the next band is the least at one k-point, among the states within 0.1 eV of the edge.", "A density-of-states mass gives the effective density of states at 300 K, and can lie under the conductivity mass where a band isn't parabolic.", "Coordinates of k are in the reciprocal axes of the conventional cell.", "The remaining notes are on the crystal's structure and ground state.", "In a crystal of molecules, the gap in r²SCAN+rVV10 was typically 35 to 45% narrower than by G₀W₀ in our tests."], "values": {"electron_mass_mₑ": 11, "electron_masses_by_direction_mₑ": {"at 22° from a": 7.8, "at 11° from [1−11]": 9.1, "at 19° from [1−1−1]": 43}, "electron_density_of_states_mass_mₑ": 7.7, "effective_density_of_conduction_states_at_300_K_per_cm3": 5.4e+20, "conduction_bottom_at": "zone-boundary point k = (0, 0, 0.5)", "distance_to_the_next_conduction_band_eV": 0.01, "hole_mass_mₑ": 6.9, "hole_masses_by_direction_mₑ": {"at 7° from a": 2.8, "at 17° from [1−10]": 19, "at 3° from the normal to the ab plane": 43}, "hole_density_of_states_mass_mₑ": 5.9, "effective_density_of_valence_states_at_300_K_per_cm3": 3.6e+20, "valence_top_at": "zone-boundary point k = (0.5, 0, −0.5)", "distance_to_the_next_valence_band_eV": 0.12}, "structure": {"cell": {"a": 7.883, "b": 9.781, "c": 10.531, "alpha": 70.3, "beta": 82.2, "gamma": 66.19}, "sites": [["C", "2i", 0.0078, 0.3888, 0.2372], ["C", "2i", 0.0214, 0.9861, 0.3075], ["C", "2i", 0.0641, 0.9572, 0.1724], ["C", "2i", 0.0966, 0.2116, 0.2685], ["C", "2i", 0.1381, 0.0565, 0.6212], ["C", "2i", 0.1415, 0.466, 0.2058], ["C", "2i", 0.2537, 0.4774, 0.2862], ["C", "2i", 0.2922, 0.6043, 0.0694], ["C", "2i", 0.3511, 0.695, 0.9554], ["C", "2i", 0.3551, 0.5668, 0.1996], ["C", "2i", 0.4593, 0.2853, 0.8953], ["C", "2i", 0.4777, 0.7523, 0.9747], ["C", "2i", 0.4757, 0.2529, 0.4891], ["C", "2i", 0.4849, 0.6215, 0.219], ["H", "2i", 0.0559, 0.9706, 0.8941], ["H", "2i", 0.0757, 0.5877, 0.6742], ["H", "2i", 0.0887, 0.5626, 0.8466], ["H", "2i", 0.0963, 0.1837, 0.5931], ["H", "2i", 0.0945, 0.8338, 0.1867], ["H", "2i", 0.1772, 0.022, 0.5299], ["H", "2i", 0.1447, 0.9245, 0.3715], ["H", "2i", 0.1836, -0.0165, 0.1245], ["H", "2i", 0.2594, 0.0001, 0.6871], ["H", "2i", 0.3012, 0.7205, 0.8559], ["H", "2i", 0.4187, 0.6977, 0.5494], ["H", "2i", 0.4615, 0.4079, 0.6818], ["H", "2i", 0.4705, 0.1763, 0.1108], ["H", "2i", 0.4768, 0.1739, 0.4361], ["H", "2i", 0.5069, 0.8084, 0.4028], ["O", "2i", 0.0359, 0.8449, 0.7144], ["O", "2i", 0.1651, 0.5402, 0.0731], ["O", "2i", 0.258, 0.5356, 0.5108], ["O", "2i", 0.2612, 0.1322, 0.2802], ["S", "2i", 0.2493, 0.4099, 0.4632], ["Br", "2i", 0.29, 0.1995, 0.8742]], "relaxed_in": "r²SCAN+rVV10", "starting_structure": "a measured one from the Crystallography Open Database"}, "ground_state": {"method": "r²SCAN+rVV10", "program": "dft", "energy_above_hull_meV_per_atom": 220, "magnetic_order": "none"}, "notes_on_the_results": {"notes": ["The remaining notes are on the crystal's structure and ground state.", "Its volume ends 7% smaller than in the measured structure from which it began. The calculation leaves out thermal and zero-point expansion."], "on_the_method": {"known_error": "We have no test on crystals of molecules or on bands as narrow as its electrons' and holes', whose masses depend strongly on the functional, and whose real carriers often hop as small polarons."}}, "run_times": {"this_property": ["r²SCAN+rVV10 single point with band energies, 4 runs (70 atoms, 18 k-points): from 37 s (bands at 50 k-points) to 2.1 min (bands at 320 k-points) on 16 vCPUs, summing to 5.1 min.", "BoltzTraP2, band interpolation and Boltzmann transport (70 atoms, 6 bands, 304 irreducible k-points): 2 s on 4 vCPUs (AMD EPYC).", "Together these used 82 vCPU-minutes."]}}